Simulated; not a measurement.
{"series": "ZnO with 12 Be on cation sites, in a cell of 48 formula units, as a film", "what_changes": "the strain", "about": "These values are gathered from the members' own records, and the series may have further members that aren't given here. A pair of members is compared in the methods that have both. The methods disagree on it if two put it in opposite orders, each by more than any stated margin, and it's otherwise too close to tell if one is within that margin. Signs are counted likewise. A percentage is null where the mean size is within the margin. Agreement between methods doesn't show that they're right.", "quantities": [{"quantity": "the wurtzite phase's gap, in eV", "methods_and_checks": ["DFT, from structures that the learned potential PET-MAD proposed. Each semilocal functional has its own relaxations, and any other method is a single point on those of r²SCAN+rVV10. A film is a bulk cell, strained from its own composition's stress-free wurtzite phase. The gap counts a defect's level. The nearest checks against measurements follow. The HSE06 gap, against AlScN, AlBN, AlYN and ZnMgO films: 12% off on 13 values (mark 10%); the changes are 39% off; 7 of 8 go the right way. This missed our marks."], "members": [{"member": "-3%", "r²SCAN+rVV10": 2.06, "r²SCAN": 2.09, "PBEsol": 1.53, "LDA": 1.67, "HSE06": 3.39}, {"member": "-2%", "r²SCAN+rVV10": 2.08, "r²SCAN": 2.1, "PBEsol": 1.54, "LDA": 1.68, "HSE06": 3.42}, {"member": "-1%", "r²SCAN+rVV10": 2.09, "r²SCAN": 2.12, "PBEsol": 1.55, "LDA": 1.68, "HSE06": 3.42}, {"member": "0%", "r²SCAN+rVV10": 2.09, "r²SCAN": 2.12, "PBEsol": 1.56, "LDA": 1.69, "HSE06": 3.42}, {"member": "1%", "r²SCAN+rVV10": 2.09, "r²SCAN": 2.12, "PBEsol": 1.56, "LDA": 1.69, "HSE06": 3.41}, {"member": "2%", "r²SCAN+rVV10": 2.08, "r²SCAN": 2.11, "PBEsol": 1.55, "LDA": 1.68, "HSE06": 3.4}, {"member": "3%", "r²SCAN+rVV10": 2.07, "r²SCAN": 2.11, "PBEsol": 1.55, "LDA": 1.68, "HSE06": 3.38}], "agreement": {"margin": 0.03, "all methods": {"on_each_member's_sign": {"agree": 7, "disagree": 0}, "on_each_pair's_order": {"agree": 0, "disagree": 0, "too_close_to_tell": 21}}, "r²SCAN against r²SCAN+rVV10": {"on_each_member's_sign": {"agree": 7, "disagree": 0}, "on_each_pair's_order": {"agree": 0, "disagree": 0, "too_close_to_tell": 21}, "mean_difference": 0.03, "mean_absolute_difference_as_percent_of_the_mean_size": 1.4, "mean_absolute_difference_in_changes_between_members_as_percent_of_their_mean_size": null}, "PBEsol against r²SCAN+rVV10": {"on_each_member's_sign": {"agree": 7, "disagree": 0}, "on_each_pair's_order": {"agree": 0, "disagree": 0, "too_close_to_tell": 21}, "mean_difference": -0.531, "mean_absolute_difference_as_percent_of_the_mean_size": 25.5, "mean_absolute_difference_in_changes_between_members_as_percent_of_their_mean_size": null}, "LDA against r²SCAN+rVV10": {"on_each_member's_sign": {"agree": 7, "disagree": 0}, "on_each_pair's_order": {"agree": 0, "disagree": 0, "too_close_to_tell": 21}, "mean_difference": -0.399, "mean_absolute_difference_as_percent_of_the_mean_size": 19.2, "mean_absolute_difference_in_changes_between_members_as_percent_of_their_mean_size": null}, "HSE06 against r²SCAN+rVV10": {"on_each_member's_sign": {"agree": 7, "disagree": 0}, "on_each_pair's_order": {"agree": 0, "disagree": 0, "too_close_to_tell": 21}, "mean_difference": 1.33, "mean_absolute_difference_as_percent_of_the_mean_size": 63.7, "mean_absolute_difference_in_changes_between_members_as_percent_of_their_mean_size": null}}}, {"quantity": "the barrier to uniform reversal by the layered hexagonal structure, in meV per formula unit", "methods_and_checks": ["DFT, from structures that the learned potential PET-MAD proposed. Each semilocal functional has its own relaxations, and any other method is a single point on those of r²SCAN+rVV10. A film is a bulk cell, strained from its own composition's stress-free wurtzite phase. A barrier is its top over the starting state, so it leaves out the larger climb from any lower structure on the way. Barriers have no measured values. The nearest checks against measurements follow, for r²SCAN+rVV10. The steepest slope of a uniform reversal's energy against its polarisation, in stress-free cells, against alloy films' coercive fields: 4.0 times as large on 9 values (mark 50%). This missed our marks. In clamped AlScN it's 6 times. Films switch by nuclei and moving walls. That slope's relative changes, against those of coercive fields: the changes are 39% off; 12 of 14 go the right way. This met our marks."], "members": [{"member": "-3%", "note": "Its own record lists a doubt. In LDA the band by the layered hexagonal structure settled on another way than in r²SCAN+rVV10, so its top (326.0 meV per formula unit) isn't counted as this route's barrier. In r²SCAN+rVV10 the band by the layered hexagonal structure turns sharply at its highest image, which thus wasn't climbing when the band ended. So that barrier is only that image's height, and may be no saddle's.", "r²SCAN+rVV10": 309.0, "r²SCAN": 286.4, "PBEsol": 289.5, "HSE06": 271.4}, {"member": "-2%", "r²SCAN+rVV10": 292.4, "r²SCAN": 273.1, "PBEsol": 275.9, "LDA": 312.2, "HSE06": 264.1}, {"member": "-1%", "r²SCAN+rVV10": 266.8, "r²SCAN": 250.2, "PBEsol": 257.2, "LDA": 288.6, "HSE06": 254.1}, {"member": "0%", "r²SCAN+rVV10": 235.7, "r²SCAN": 224.1, "PBEsol": 231.6, "LDA": 257.5, "HSE06": 232.7}, {"member": "1%", "r²SCAN+rVV10": 206.4, "r²SCAN": 198.8, "PBEsol": 205.5, "LDA": 226.5, "HSE06": 208.8}, {"member": "2%", "r²SCAN+rVV10": 180.1, "r²SCAN": 175.8, "PBEsol": 181.6, "LDA": 198.2, "HSE06": 187.0}, {"member": "3%", "r²SCAN+rVV10": 156.7, "r²SCAN": 152.0, "PBEsol": 157.8, "LDA": 172.5, "HSE06": 166.8}], "agreement": {"margin": 2.0, "all methods": {"on_each_member's_sign": {"agree": 7, "disagree": 0}, "on_each_pair's_order": {"agree": 21, "disagree": 0}}, "r²SCAN against r²SCAN+rVV10": {"on_each_member's_sign": {"agree": 7, "disagree": 0}, "on_each_pair's_order": {"agree": 21, "disagree": 0}, "mean_difference": -12.4, "mean_absolute_difference_as_percent_of_the_mean_size": 5.3, "mean_absolute_difference_in_changes_between_members_as_percent_of_their_mean_size": 12.5}, "PBEsol against r²SCAN+rVV10": {"on_each_member's_sign": {"agree": 7, "disagree": 0}, "on_each_pair's_order": {"agree": 21, "disagree": 0}, "mean_difference": -6.86, "mean_absolute_difference_as_percent_of_the_mean_size": 3.2, "mean_absolute_difference_in_changes_between_members_as_percent_of_their_mean_size": 14.4}, "HSE06 against r²SCAN+rVV10": {"on_each_member's_sign": {"agree": 7, "disagree": 0}, "on_each_pair's_order": {"agree": 21, "disagree": 0}, "mean_difference": -8.89, "mean_absolute_difference_as_percent_of_the_mean_size": 6.1, "mean_absolute_difference_in_changes_between_members_as_percent_of_their_mean_size": 30.8}, "LDA against r²SCAN+rVV10": {"on_each_member's_sign": {"agree": 6, "disagree": 0}, "on_each_pair's_order": {"agree": 15, "disagree": 0}, "mean_difference": 19.6, "mean_absolute_difference_as_percent_of_the_mean_size": 8.8, "mean_absolute_difference_in_changes_between_members_as_percent_of_their_mean_size": 4.3}}}, {"quantity": "the barrier on the lowest free path found, in meV per formula unit", "methods_and_checks": ["DFT, from structures that the learned potential PET-MAD proposed. Each semilocal functional has its own relaxations, and any other method is a single point on those of r²SCAN+rVV10. A film is a bulk cell, strained from its own composition's stress-free wurtzite phase. A barrier is its top over the starting state, so it leaves out the larger climb from any lower structure on the way. On a free path the rows of atoms needn't reverse in step, so its barrier depends on the cell's size. The main method is r²SCAN+rVV10. The other methods have only the saddle that is highest in the main one. Barriers have no measured values. The nearest checks against measurements follow, for r²SCAN+rVV10. The steepest slope of a uniform reversal's energy against its polarisation, in stress-free cells, against alloy films' coercive fields: 4.0 times as large on 9 values (mark 50%). This missed our marks. In clamped AlScN it's 6 times. Films switch by nuclei and moving walls. That slope's relative changes, against those of coercive fields: the changes are 39% off; 12 of 14 go the right way. This met our marks."]}, {"quantity": "the polarisation that reverses by the layered hexagonal structure, in μC/cm²", "methods_and_checks": ["DFT, from structures that the learned potential PET-MAD proposed. Each semilocal functional has its own relaxations, and any other method is a single point on those of r²SCAN+rVV10. A film is a bulk cell, strained from its own composition's stress-free wurtzite phase. The nearest checks against measurements follow, for r²SCAN+rVV10. The polarisation, against the remanent one of AlScN, AlBN, AlYN, AlGdN, GaScN and ZnMgO films: 7% off on 15 values (mark 10%); the changes are 37% off; 6 of 6 go the right way. This met our marks."], "members": [{"member": "-3%", "r²SCAN+rVV10": 104.5, "r²SCAN": 103.4, "PBEsol": 104.4, "LDA": 108.5}, {"member": "-2%", "r²SCAN+rVV10": 100.9, "r²SCAN": 99.0, "PBEsol": 100.9, "LDA": 104.0}, {"member": "-1%", "r²SCAN+rVV10": 96.7, "r²SCAN": 95.9, "PBEsol": 96.8, "LDA": 99.6}, {"member": "0%", "r²SCAN+rVV10": 92.6, "r²SCAN": 92.0, "PBEsol": 92.8, "LDA": 95.4}, {"member": "1%", "r²SCAN+rVV10": 88.5, "r²SCAN": 88.1, "PBEsol": 88.9, "LDA": 91.2}, {"member": "2%", "r²SCAN+rVV10": 84.5, "r²SCAN": 84.3, "PBEsol": 85.0, "LDA": 87.2}, {"member": "3%", "r²SCAN+rVV10": 80.4, "r²SCAN": 80.5, "PBEsol": 81.2, "LDA": 83.1}], "agreement": {"margin": 0.3, "all methods": {"on_each_member's_sign": {"agree": 7, "disagree": 0}, "on_each_pair's_order": {"agree": 21, "disagree": 0}}, "r²SCAN against r²SCAN+rVV10": {"on_each_member's_sign": {"agree": 7, "disagree": 0}, "on_each_pair's_order": {"agree": 21, "disagree": 0}, "mean_difference": -0.7, "mean_absolute_difference_as_percent_of_the_mean_size": 0.8, "mean_absolute_difference_in_changes_between_members_as_percent_of_their_mean_size": 7.2}, "PBEsol against r²SCAN+rVV10": {"on_each_member's_sign": {"agree": 7, "disagree": 0}, "on_each_pair's_order": {"agree": 21, "disagree": 0}, "mean_difference": 0.271, "mean_absolute_difference_as_percent_of_the_mean_size": 0.3, "mean_absolute_difference_in_changes_between_members_as_percent_of_their_mean_size": 3.5}, "LDA against r²SCAN+rVV10": {"on_each_member's_sign": {"agree": 7, "disagree": 0}, "on_each_pair's_order": {"agree": 21, "disagree": 0}, "mean_difference": 2.99, "mean_absolute_difference_as_percent_of_the_mean_size": 3.2, "mean_absolute_difference_in_changes_between_members_as_percent_of_their_mean_size": 4.3}}}]}